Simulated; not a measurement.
{"formula": "NiPo", "space_group": "P6_3/mmc", "property": "Bader charges", "method": {"name": "r²SCAN, with Bader's analysis of the density", "program": "our DFT code", "known_error": "In our tests on over 100 crystals, our DFT code's and VASP's mean charges of an element differed by 0.01 e in the median, and by about 0.3 e at most, in perchlorates, where our DFT code's match a calculation with all the electrons."}, "notes": ["A Bader charge is not an oxidation state: in a salt it's usually smaller, and in an alloy it also counts how the atoms share the space.", "Our own script averages the atoms' charges, and gives any maximum of the density on a bond between two like atoms of a non-metal or metalloid to those atoms.", "Electrons between the atoms, as in an electride, count as an atom's unless the density has a maximum there.", "The values leave out spin–orbit coupling.", "The remaining notes are on the crystal's structure and ground state.", "Nearly all the compounds of Po from which the hull is built are copies of like elements' compounds, so a missing competing phase is likelier than usual."], "caution": "The crystal's structure or ground state is in some doubt; see the notes after the results.", "values": {"mean_charges_e": {"Ni": -0.05, "Po": 0.05}, "mean_basin_volumes_Å3": {"Ni": 13.6, "Po": 26.8}}, "structure": {"cell": {"a": 4.171, "c": 5.358}, "sites": [["Ni", "2a", 0, 0, 0], ["Po", "2c", "1/3", "2/3", 0.25]], "relaxed_in": "r²SCAN", "starting_structure": "a calculated one from the Materials Cloud three-dimensional crystals database, as copied in the data set Massive Atomic Diversity"}, "ground_state": {"method": "r²SCAN", "program": "our DFT code", "energy_above_hull_meV_per_atom": 102, "magnetic_order": "none"}, "notes_on_the_results": {"notes": ["The remaining notes are on the crystal's structure and ground state.", "One compound that might be among its lowest competing phases, Ni₂₃Po₄₂ (structure by analogy, space group P-1, with 65 atoms in its primitive cell), went uncalculated, so the energy above the hull may be too low.", "Another structure of this formula, one built by analogy with a form of NiTe, in space group R-3m, lies 10 meV per atom below the crystal."]}, "run_times": {"this_property": ["Our DFT code, r²SCAN single point with Bader charges (4 atoms, 3,328 k-points): 26 s on 4 vCPUs (AMD EPYC)."]}}